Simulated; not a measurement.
{"formula": "Mg3MnAu4", "space_group": "P4/mmm", "property": "Mössbauer parameters", "of": {"nucleus": "197Au"}, "method": {"name": "r²SCAN", "program": "dft", "known_error": "Those of linear gold(I) were 11 to 38% too small, and those of square-planar gold(III) up to 1.9 mm/s off, most of all where the measured one is near zero. These runs use the DFT code's usual PAW data, as the ground state did."}, "notes": ["The hyperfine field rests on the calculated magnetic order, leaves out its orbital and dipolar parts, which can be as large, and isn't given as a value. It has hardly been tested at this nucleus, and may be several times off.", "Spin–orbit coupling is left out, which can move the gradients at and beside Au. In our tests it moved some heavy elements' by next to nothing, and Bi's in Bi₂Se₃ by over half.", "The gradients are those of the magnetic state, whose order, uneven filling of the orbitals or slight distortion can give a site a gradient or an asymmetry that the structure's symmetry forbids.", "The line was fitted to shifts from −1.47 to +2.45 mm/s, so one outside that range may be further off.", "The remaining notes are on the crystal's structure and ground state.", "r²SCAN can give a metal moments that are too large, or that the real one lacks, and can choose the wrong order."], "caution": "Some of these results are doubtful; see the notes after them.", "values": {"sites": {"Au1": {"isomer_shift_mm_per_s": null, "quadrupole_splitting_mm_per_s": -0.06, "contact_hyperfine_field_T": null}, "Au2": {"isomer_shift_mm_per_s": null, "quadrupole_splitting_mm_per_s": -0.05, "contact_hyperfine_field_T": null}}}, "structure": {"cell": {"a": 3.266, "c": 12.941}, "sites": [["Mg", "1a", 0, 0, 0], ["Mg", "2g", 0, 0, 0.2533], ["Mn", "1b", 0, 0, 0.5], ["Au", "2h", 0.5, 0.5, 0.1262], ["Au", "2h", 0.5, 0.5, 0.3801]], "relaxed_in": "r²SCAN", "starting_structure": "a calculated one from the Alexandria database"}, "ground_state": {"method": "r²SCAN", "program": "dft", "energy_above_hull_meV_per_atom": 11, "magnetic_order": "ferromagnetic", "kind_of_order_is_decided_in_this_method": false}, "notes_on_the_results": {"notes": ["The parameters are for atoms at rest. Velocities are for the γ ray of 77.3 keV. The splitting has the sign of eQVzz, for the ground level's tabulated quadrupole moment Q of +547 mb (Stone, IAEA, INDC(NDS)-0833, 2021). A site's number counts its element's sites in the structure's order.", "At Au1 the isomer shift comes out as +4.33 mm/s.", "At Au1, a coarser mesh of k-points changes the quadrupole splitting by 0.03 mm/s.", "So its gradient, in 10²¹ V/m², isn't given as a value: Vzz = −0.55 along c and η = 0.", "At Au1 the calculation gives a contact hyperfine field of −7.7 T, counted as positive along the crystal's net spin moment.", "At Au2 the isomer shift comes out as +3.88 mm/s.", "At Au2, a coarser mesh of k-points changes the quadrupole splitting by 0.03 mm/s.", "So its gradient, in 10²¹ V/m², isn't given as a value: Vzz = −0.50 along c (towards a neighbouring Au) and η = 0.", "At Au2 the calculation gives a contact hyperfine field of −119.4 T, counted as positive along the crystal's net spin moment.", "By Löwdin's projections in the DFT code, Au1's d orbitals hold 9.83 electrons, and dxy + dx²−y² − (dxz + dyz)/2 − dz² is 0.00, with z along the axis of Vzz; Au2's d orbitals hold 9.77 electrons, and dxy + dx²−y² − (dxz + dyz)/2 − dz² is 0.00, with z along the axis of Vzz. These counts move charge from anions to cations, so they compare only between sites with like neighbours, and to about 0.03 electron. A positive imbalance makes Vzz more positive, but uneven p orbitals, which aren't counted, often outweigh it.", "The isomer shift is against a source in Pt, from the density at the nucleus by a straight line that is fitted to the measured shifts of 12 sites. It misses those by nearly a fifth of their range, so the shift isn't given as a value.", "The remaining notes are on the crystal's structure and ground state.", "The magnetic order is undecided, since the lowest states are too close to rank with confidence."]}, "run_times": {"this_property": ["r²SCAN single point with electric field gradients (8 atoms, 2,888 k-points, spin-polarised): 32 s on 16 vCPUs (Intel Xeon).", "r²SCAN single point with electric field gradients on a coarser k-mesh as a check (8 atoms, 1,350 k-points, spin-polarised): 52 s on 4 vCPUs (Intel Xeon).", "r²SCAN single point (8 atoms, 676 k-points, spin-polarised): 86 s on 4 vCPUs (AMD EPYC).", "Together these used 18 vCPU-minutes."]}}